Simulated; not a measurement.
{"formula": "Hf2Ti4Sn3C3", "space_group": "C2/c", "property": "relaxed structure and formation energy", "method": {"name": "r²SCAN", "program": "dft", "known_error": "On alloys and other crystals with few anions or none in our tests, it missed measured formation enthalpies by 0.05 eV per atom and volumes by 1.5% on average. Its competing phases and elements may have used any of our builds. Put on one zero, their energies agreed within 0.13 meV per atom in nine of ten, but about one magnetic run in fifty ended in another state."}, "notes": ["A learned potential took the relaxation's first steps, and DFT finished it. No distortion of lower symmetry was looked for, except any that an order of spins or orbitals brings, so the crystal may be unstable against one.", "The values with spin–orbit coupling rest on a further run, with no atom moved. All the others leave it out.", "The hull is built from a list of measured and predicted phases of these elements, in the same method. Most of those were relaxed by a learned potential and then loosely by DFT, which in a few left the potential's cell as it was.", "In our tests the cohesive energies of 22 transition metals missed by 0.4 eV per atom on average, and a compound carries its elements' errors in proportion.", "The states at the Fermi level are averaged over about 0.1 eV.", "A label such as Ti1 counts that element's sites, in the structure's order.", "Our list of phases has no other structure of this formula, so none was compared.", "r²SCAN puts grey tin, the reference for Sn, about 0.1 eV per atom too far below white tin, the metal (against the real difference in Mehl et al., arXiv:2010.07168). So a metal's formation energy can be about 0.1 eV too high for each Sn atom, as our fit to measured intermetallics also finds, with a wide scatter. That changes its energy above the hull only where elemental Sn is a competing phase."], "structure": {"cell": {"a": 9.686, "b": 5.588, "c": 14.318, "beta": 103.08}, "sites": [["Hf", "8f", 0.0537, 0.0832, 0.9125], ["Ti", "8f", 0.1101, 0.4165, 0.0795], ["Ti", "8f", 0.2234, 0.4168, 0.4205], ["Sn", "4e", 0, 0.5629, 0.25], ["Sn", "8f", 0.1769, 0.0932, 0.2503], ["C", "4c", 0.25, 0.25, 0], ["C", "8f", 0.0849, 0.2546, 0.5]], "relaxed_in": "r²SCAN", "before_relaxation": {"source": "a calculated one from the Open Quantum Materials Database", "space_group": "C2/c", "cell": {"a": 9.709, "b": 5.602, "c": 14.376, "beta": 103.02}, "sites": [["Hf", "8f", 0.0542, 0.0832, 0.9129], ["Ti", "8f", 0.1098, 0.4167, 0.0795], ["Ti", "8f", 0.2235, 0.4168, 0.4205], ["Sn", "4e", 0, 0.5644, 0.25], ["Sn", "8f", 0.1763, 0.0928, 0.2503], ["C", "4c", 0.25, 0.25, 0], ["C", "8f", 0.0848, 0.2542, 0.5]]}}, "values": {"formation_energy_eV_per_atom": -0.798, "energy_above_hull_meV_per_atom": 13, "cohesive_energy_eV_per_atom": 6.14, "band_gap_eV": 0.0, "states_at_fermi_level_per_eV_per_atom": 0.42, "unenhanced_sommerfeld_coefficient_mJ_per_K2_per_mol_of_atoms": 0.99, "density_g_per_cm3": 8.28, "volume_Å3_per_atom": 15.73, "magnetic_order": "none", "formation_energy_with_spin_orbit_eV_per_atom": -0.798, "band_gap_with_spin_orbit_eV": 0.0, "states_at_fermi_level_with_spin_orbit_per_eV_per_atom": 0.42, "dimensions_of_bonding": 3, "is_polar": false, "nearest_neighbours_Å": {"Ti–C": 2.15, "Hf–C": 2.23, "Ti–Sn": 2.98}, "neighbours": {"Hf": "3 C (1 at 2.23 and 2 at 2.25 Å), 8 Ti (1 at 2.98, 1 at 2.99 and 6 at 3.23 Å), 3 Sn at 3.01 Å and 1 Hf at 3.07 Å", "Ti1 and Ti2": "3 C at 2.15 to 2.17 Å, 5 Ti at 2.90 to 3.23 Å, 4 Hf at 2.98 to 3.23 Å and 3 Sn at 2.98 to 2.99 Å", "Sn1 and Sn2": "4 Ti at 2.98 to 2.99 Å, 2 Hf at 3.01 Å and 6 Sn at 3.13 to 3.43 Å", "C1 and C2": "4 Ti at 2.15 to 2.17 Å and 2 Hf at 2.23 to 2.25 Å [CTi₄Hf₂ octahedron, angles 84 to 97°]"}, "lowest_mixture_of_other_formulas": [{"formula": "Ti2SnC", "space_group": "P6_3/mmc", "share_of_atoms": 0.667, "formation_energy_eV_per_atom": -0.8, "structure_is_from": "the Materials Project"}, {"formula": "Hf2SnC", "space_group": "P6_3/mmc", "share_of_atoms": 0.333, "formation_energy_eV_per_atom": -0.833, "structure_is_from": "the Materials Project"}], "energy_above_that_mixture_meV_per_atom": 13}, "notes_on_the_results": {"notes": ["Through its 3 C, Hf shares edges with 1 Hf and 2 Ti, and corners with 1 Hf (Hf–C–Hf 180°) and 8 Ti. Through its 3 C, each Ti shares edges with 1 Hf and 2 Ti, and corners with 4 Hf and 5 Ti (Ti–C–Ti 96 to 180°). That count leaves out Sn.", "The formation energy is relative to hcp Hf, ω-Ti (lower in r²SCAN than its usual form), grey Sn and graphite.", "No lower state came from starting with parallel spins."]}, "run_times": {"relaxation_and_ground_state": ["The learned potential PET-MAD, first guess at the structure, which DFT may not use (24 atoms): 11 s on 4 vCPUs (AMD EPYC).", "r²SCAN single point, 5 runs (24 atoms): from 20 s (32 k-points, spin-polarised) to 42 s (243 k-points) on 16 vCPUs (Intel Xeon), summing to 2.6 min.", "r²SCAN relaxation (24 atoms, 120 k-points, 5 steps): 57 s on 16 vCPUs (Intel Xeon).", "r²SCAN single point with band energies (24 atoms, 120 k-points, bands at 164 k-points): 62 s on 16 vCPUs (Intel Xeon).", "r²SCAN single point with density of states (24 atoms, 54 k-points, 432-point k-mesh for the density of states): 34 s on 16 vCPUs (Intel Xeon).", "r²SCAN+SOC single point with density of states (24 atoms, 54 k-points, 432-point k-mesh for the density of states): 2.5 min on 16 vCPUs (Intel Xeon).", "Together these used 2.1 vCPU-hours."]}}